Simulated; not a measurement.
{"formula": "Ni3S2", "space_group": "R32", "property": "sound speeds, the Debye temperature, and rough estimates of the thermal conductivity", "method": {"name": "Christoffel's equation for sound, starting from the crystal as relaxed in revPBE", "program": "dft", "run_in": "revPBE", "by_quantity": ["Debye temperature, longitudinal speed of sound, transverse speed of sound: revPBE, from the elastic constants"], "in_general": "The elastic constants, from strained cells in the ground state's own method, give the speeds and the Debye temperature. Cahill's model gives the conductivity of a glass, and Slack's formula a rough one for the crystal, with no scattering calculated and the anharmonicity guessed from Poisson's ratio. In our test on 51 measured crystals, with r²SCAN's elastic constants, Slack's was typically off by a factor of 2.6, either way. The ground state's own program gives the stresses. Our own scripts fit the elastic constants to them, and apply the published formulas."}, "structure": {"cell": {"a": 5.762, "c": 7.193}, "sites": [["Ni", "9d", 0.7437, 0, 0], ["S", "6c", 0, 0, 0.2436]], "relaxed_in": "revPBE", "starting_structure": "a measured one from the Crystallography Open Database"}, "values": {"longitudinal_sound_speed_of_a_polycrystal_in_km/s": 5.68, "shear_sound_speed_of_a_polycrystal_in_km/s": 3.01, "Debye_mean_of_the_sound_speeds_in_km/s": 3.36, "highest_sound_speed_in_any_direction_in_km/s": 5.84, "lowest_sound_speed_in_any_direction_in_km/s": 2.78, "acoustic_impedance_of_a_polycrystal_in_MRayl": 32.9, "Debye_temperature_from_the_elastic_constants_in_K": 417, "least_lattice_thermal_conductivity_at_300_K_by_Cahill's_model_in_W/(m_K)": 0.99, "lattice_thermal_conductivity_at_300_K_by_Slack's_formula_in_W/(m_K)": null}, "notes_on_the_results": {"notes": ["Sound, from the elastic constants by the DFT code's revPBE: in a polycrystal 5.68 km/s lengthwise and 3.01 in shear, from a bulk modulus of 117 GPa, a shear modulus of 52.6 GPa and a density of 5.79 g/cm³. Its acoustic impedance is 32.9 MRayl.", "The three waves' speeds in km/s are 5.83, 3.03 and 2.78 along a; 5.82, 2.93 and 2.93 along c. Over all directions they range from 2.78 to 5.84.", "Debye temperature: 417 K, from a mean speed of 3.36 km/s, which is over the single crystal's directions and weights the slowest waves most.", "Cahill's model gives 0.99 W/(m K) at 300 K for the conductivity that its lattice would have as a glass, which is roughly the least that it could have.", "In revPBE it is a metal, whose electrons carry and scatter heat, so Slack's estimate is left out."]}, "run_times": {"this_calculation": ["revPBE relaxation in a fixed cell for the elastic constants, 4 runs (5 atoms, 17×17×17 k-mesh): from 1.8 min (4 steps) to 2.5 min (5 steps) on 16 vCPUs, summing to 9.3 min."]}}